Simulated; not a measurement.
{"subject": "Segregation of H as an interstitial to the coincidence interface of Pnma NiSi(010) with two sheets of graphene", "series": ["Guests as interstitials at the coincidence interface of Pnma NiSi(010) with two sheets of graphene, in which the guest changes", "H as an interstitial at the interfaces of NiSi (MnP type), in which the other material or the faces that meet changes"], "method": "Plane-wave PAW r²SCAN+rVV10, at a cutoff of 510 eV, with no spin–orbit coupling, zero-point energy or entropy. The periodic cell has 214 sites and one guest for every 1.13 nm² of the interface, 7.5 Å from its images. Its size is fixed, and its second interface, whose atoms are held, is 15.1 Å away across the NiSi. The learned potential PET-MAD proposed forms at the interface from 66 starts. r²SCAN+rVV10 relaxed 6 of those forms, mostly the likeliest to be lowest. The perfect crystal, in a cell of 96 sites, was searched likewise. Throughout, the perfect crystal included, the guest is an added atom. It may prefer another sort of site, which isn't compared here. A guest beside a vacancy wasn't tried, and a large one may lie lower there. Nor was it tried on the sites of the C or inside that, where it may lie lower. Relaxations ran to 0.015 eV/Å, looser than the program's default, on 3 k-points with a Gaussian smearing of 0.25 eV. Each energy is a single point on 24 k-points, at a smearing of 0.15 eV, with a search for lower electronic states, extrapolated to no smearing. In those the program solves a few k-points and interpolates to the rest, which isn't its default, and the search's trials take a coarser mesh. The other cells' meshes are about as dense. The other methods are such single points on r²SCAN+rVV10's lowest structures, scaled to their own volume of NiSi: rev-vdW-DF2 (480 eV, lengths × 1.009) and RPBE+D4 (480 eV, lengths × 0.9953). Neighbours are an element's atoms up to 1.25 times as far as its nearest. A segregation energy is a form's energy less that of the guest's lowest form in the perfect crystal, so a negative one means that the interface binds it. Whether the guest would dissolve or precipitate isn't tested.", "known_errors": "In our tests on 6 cases at interfaces, twice the area moved the lowest segregation energy by 0.04 eV on average (8% of the mean size, and at most 0.11 eV), and the change in the work of separation by 0.07 eV on average (8% of the mean size, and at most 0.18 eV). Harder searches on other potentials found a form over 0.05 eV lower, in the bulk or at the interface, in none of 20 random cases, and on the faces in 4 of 20. None of those tests had a compound wire or SiO2. An added guest in a conducting compound has many forms. ", "lab_check": "Too few measurements could be compared to pass or fail our segregation energies at interfaces. Against the only one, a loosely measured enthalpy at Al's interface with Al₂O₃, r²SCAN bound the guest too weakly, by 57% of the measured size.", "clean_interface": {"method": "r²SCAN+rVV10", "surface_cells_of_wire_and_partner": [4, 21], "angle_between_their_shortest_lattice_vectors_deg": 12.6, "wire_strain_percent": 0, "partner_principal_strains_percent": [2.4, 1.0], "wire_thickness_A": 15.1, "partner_thickness_A": 6.9, "wire_atoms_in_a_full_layer": 16, "wire_atoms_added_at_the_interface": 2, "wires_outer_layers": [{"atoms": 18, "spacing_from_the_partners_first_layer_A": 3.51}], "pairs_across_the_interface": {"Ni-C": {"shortest_A": 3.1}, "Si-C": {"shortest_A": 3.19}}, "work_of_separation_J_m2": 0.41, "parted_face": "The faces keep the interface's own arrangement or number of atoms, so they aren't both perfect.", "work_of_adhesion_against_a_perfect_face_J_m2": 0.42, "work_of_parting_one_layer_within_the_wire_J_m2": 3.27, "found_by": "learned potentials' searches over translations and the number of the wire's formula units, with the lowest forms relaxed in r²SCAN+rVV10. The orientation and termination were chosen, and the interface was kept sharp."}, "in_the_perfect_crystal": [{"form": "interstitial", "r²SCAN+rVV10": {"nearest_site_of_the_clean_cell_A": 1.65, "guest_to_neighbours_A": {"Ni": [1.66, 1.73, 1.74], "Si": [1.9, 1.98]}, "guest_Voronoi_volume_A3": 7.3, "largest_move_of_the_host_A": 0.15, "guest_Bader_charge_e": -0.29, "guest_Hirshfeld_moment_muB": 0.0}, "rev-vdW-DF2": {"guest_Hirshfeld_moment_muB": 0.0}, "RPBE+D4": {"guest_Hirshfeld_moment_muB": 0.0}}, {"form": "interstitial", "r²SCAN+rVV10": {"nearest_site_of_the_clean_cell_A": 1.58, "guest_to_neighbours_A": {"Ni": [1.59, 1.6], "Si": [1.82, 1.82]}, "guest_Voronoi_volume_A3": 7.3, "largest_move_of_the_host_A": 0.17, "guest_Bader_charge_e": -0.45, "guest_Hirshfeld_moment_muB": 0.0, "above_the_lowest_eV": 0.25}}], "at_the_interface": [{"form": "interstitial, 0.5 Å from the plane", "such_places_per_nm2": 0.88, "r²SCAN+rVV10": {"nearest_site_of_the_clean_cell_A": 1.52, "guest_to_neighbours_A": {"Si": [1.48]}, "guest_Voronoi_volume_A3": 16.7, "largest_move_of_the_host_A": 0.11, "guest_Bader_charge_e": -0.69, "guest_Hirshfeld_moment_muB": 0.0, "segregation_energy_eV": -1.59}, "rev-vdW-DF2": {"guest_Hirshfeld_moment_muB": 0.0}, "RPBE+D4": {"guest_Hirshfeld_moment_muB": 0.0}}, {"form": "interstitial, 0.5 Å from the plane", "such_places_per_nm2": 0.88, "r²SCAN+rVV10": {"nearest_site_of_the_clean_cell_A": 1.52, "guest_to_neighbours_A": {"Si": [1.48]}, "guest_Voronoi_volume_A3": 17.1, "largest_move_of_the_host_A": 0.18, "guest_Bader_charge_e": -0.68, "guest_Hirshfeld_moment_muB": 0.0, "segregation_energy_eV": -1.53}}, {"form": "interstitial, 0.8 Å from the plane", "such_places_per_nm2": 0.88, "r²SCAN+rVV10": {"nearest_site_of_the_clean_cell_A": 1.57, "guest_to_neighbours_A": {"Ni": [1.62, 1.71, 1.88]}, "guest_Voronoi_volume_A3": 11.5, "largest_move_of_the_host_A": 0.11, "guest_Bader_charge_e": -0.25, "guest_Hirshfeld_moment_muB": 0.0, "segregation_energy_eV": -1.32}}, {"form": "interstitial, 0.6 Å from the plane", "such_places_per_nm2": 0.88, "r²SCAN+rVV10": {"nearest_site_of_the_clean_cell_A": 1.53, "guest_to_neighbours_A": {"Ni": [1.57, 1.63]}, "guest_Voronoi_volume_A3": 12.7, "largest_move_of_the_host_A": 0.14, "guest_Bader_charge_e": -0.24, "guest_Hirshfeld_moment_muB": 0.0, "segregation_energy_eV": -1.31}}, {"form": "interstitial, 0.6 Å from the plane", "such_places_per_nm2": 0.88, "r²SCAN+rVV10": {"nearest_site_of_the_clean_cell_A": 1.66, "guest_to_neighbours_A": {"Si": [1.6], "Ni": [1.76]}, "guest_Voronoi_volume_A3": 14.1, "largest_move_of_the_host_A": 0.15, "guest_Bader_charge_e": -0.59, "guest_Hirshfeld_moment_muB": 0.0, "segregation_energy_eV": -1.27}}, {"form": "interstitial, 0.6 Å from the plane", "such_places_per_nm2": 0.88, "r²SCAN+rVV10": {"nearest_site_of_the_clean_cell_A": 1.55, "guest_to_neighbours_A": {"Ni": [1.62], "Si": [1.63]}, "guest_Voronoi_volume_A3": 14.0, "largest_move_of_the_host_A": 0.1, "guest_Bader_charge_e": -0.54, "guest_Hirshfeld_moment_muB": 0.0, "segregation_energy_eV": -1.12}}], "lowest_form": {"segregation_energy_eV": {"r²SCAN+rVV10": -1.59, "rev-vdW-DF2": -1.47, "RPBE+D4": -1.42}, "agreement": "The methods agree on the sign. In r²SCAN+rVV10, rev-vdW-DF2 and RPBE+D4 the interface binds the guest. They span 0.17 eV, or 11% of the largest."}, "cohesion": {"method": "The cell is parted between its two materials by 13 Å of vacuum, with a dipole correction, and relaxed. The change in the work of separation is the guest's energy on the faces less that in its lowest form at the interface (Rice and Wang's measure), so a positive one strengthens it and a negative one embrittles it. This is ideal brittle parting, with no plasticity, and it matters only as far as the guest gathers there. r²SCAN+rVV10 relaxed 5 of the potential's forms on the faces. The two materials stay joined at the cell's second interface.", "lab_check": "This sort missed its lab check, of the sign of a guest's effect on adhesion. With the guest in the lowest form that counted on either face, r²SCAN (in some cases r²SCAN+rVV10) had the right sign in 12 of 13 cases where it lowers a measured adhesion, and in 6 of 11 where it raises one (3 of 11 before we found values on oxides' faces unsound, and stopped counting them). With the guest kept on the wire's face those were 9 of 13 and 9 of 11. Most of the measurements are loose, and a bare face can be far more reactive than a real one.", "with_the_guest_on_the_face_of_the_wire": {"form": "added, 0.9 Å beyond the outermost plane of the face of NiSi", "r²SCAN+rVV10": {"guest_to_neighbours_A": {"Si": [1.49]}, "largest_move_of_the_host_A": 0.13, "guest_Bader_charge_e": -0.68, "guest_Hirshfeld_moment_muB": 0.0, "change_in_work_function_eV": -0.02, "segregation_energy_eV": -1.65}, "rev-vdW-DF2": {"guest_Hirshfeld_moment_muB": 0.0}, "RPBE+D4": {"guest_Hirshfeld_moment_muB": 0.0}, "change_in_work_of_separation_eV_per_guest": {"r²SCAN+rVV10": -0.06, "rev-vdW-DF2": -0.05, "RPBE+D4": -0.08}, "at_this_coverage": {"r²SCAN+rVV10": {"J_m2": -0.01, "percent_of_the_clean_work": -2.1}}, "agreement": "In r²SCAN+rVV10 and RPBE+D4 it lowers the work of separation of the interface. In rev-vdW-DF2 the value is within 0.05 eV of zero. They span 0.03 eV, or 38% of the largest."}, "with_the_guest_on_the_face_of_the_other_material": {"form": "added, 1.5 Å beyond the outermost plane of the face of C", "r²SCAN+rVV10": {"guest_to_neighbours_A": {"C": [1.12]}, "largest_move_of_the_host_A": 0.38, "guest_Bader_charge_e": 0.04, "guest_Hirshfeld_moment_muB": 0.06, "change_in_work_function_eV": -0.18, "segregation_energy_eV": 0.36}, "rev-vdW-DF2": {"guest_Hirshfeld_moment_muB": 0.02}, "RPBE+D4": {"guest_Hirshfeld_moment_muB": 0.04}, "change_in_work_of_separation_eV_per_guest": {"r²SCAN+rVV10": 1.94, "rev-vdW-DF2": 1.84, "RPBE+D4": 1.93}, "at_this_coverage": {"r²SCAN+rVV10": {"J_m2": 0.27, "percent_of_the_clean_work": 66.9}}, "agreement": "The methods agree on the sign. In r²SCAN+rVV10, rev-vdW-DF2 and RPBE+D4 it raises the work of this parting, which isn't the easiest. They span 0.10 eV, or 5% of the largest."}}, "structure": {"about": "The lowest form at the interface, relaxed in r²SCAN+rVV10, in Å, from the guest outwards. The interface is normal to z.", "cell": [[5.098, 5.557, 0.0], [-10.196, 11.113, 0.0], [0.399, -1.539, 21.963]], "atoms": "H 0.00 0.00 0.00; Si 0.26 -0.76 -1.25; C 0.20 1.26 2.26; C 1.26 0.28 2.26; C -1.17 0.81 2.26; C 0.93 -1.13 2.26; C -1.50 -0.60 2.25; C -0.44 -1.57 2.25; Ni -0.76 0.60 -2.94; Si -2.40 1.40 -1.38; Ni -0.66 2.75 -1.45; Ni -0.55 -2.86 -1.52; Ni 1.97 -2.27 -1.43; Si 2.75 1.41 -1.31; Ni 1.83 -0.08 -2.85; C 0.53 2.67 2.25; C 2.63 0.73 2.24; Si -1.62 -1.51 -2.89; C -2.22 1.78 2.26; C 1.98 -2.10 2.25; Si 0.91 2.07 -2.91; Ni 3.56 -0.56 -0.87; C -2.87 -1.04 2.24; C -0.77 -2.98 2.24; Ni 1.86 3.44 -1.45; C 1.90 3.11 2.24; C 2.95 2.14 2.24; C -0.53 3.64 2.26; C 3.68 -0.24 2.23; C -1.90 3.19 2.27; C 3.36 -1.66 2.24; Ni -3.35 0.00 -2.88; C -3.60 1.34 2.26; C 1.66 -3.51 2.25; C -3.92 -0.07 2.25; C 0.29 -3.95 2.24; Si 0.23 -0.66 -4.57; Si 1.00 -3.51 -2.98; Si 3.55 -1.60 -2.97; Ni -3.13 3.58 -1.35; Si 0.09 4.86 -1.27; Si -1.63 3.98 -3.03; Si 2.80 -4.30 -1.25; Si -2.37 1.17 -4.58; Ni 4.40 0.57 -2.94; Ni -0.67 2.67 -4.64; Ni -0.66 -2.85 -4.54; Ni 1.91 -2.17 -4.61; Si 2.78 1.16 -4.55; C -0.20 5.05 2.27; Ni 4.59 -2.85 -1.39; Si -4.26 2.20 -2.87; C -2.95 4.16 2.28; C -0.22 -0.12 5.60; C 4.41 -2.63 2.27; C -4.65 2.31 2.27; C 2.71 -4.48 2.27; C 0.11 1.29 5.60; C 0.83 -1.09 5.60; C -0.04 -5.36 2.25; C -1.59 -0.56 5.60; Si 5.70 -0.77 -1.21; Ni 1.88 3.37 -4.55; C 1.48 1.73 5.60; C 2.21 -0.65 5.60; C -0.95 2.26 5.60; C -4.33 3.72 2.28; C 0.51 -2.50 5.60; C 4.09 -4.04 2.28; C 2.53 0.76 5.60; C -2.65 0.41 5.60; C -1.92 -1.97 5.59; Ni -0.74 0.58 -6.25; C -2.32 1.82 5.61; Si -2.14 5.89 -1.07; C -0.86 -2.94 5.60; Ni 1.80 -0.08 -6.27; C -1.25 6.02 2.29; C -2.63 5.58 2.29; Ni -3.25 3.34 -4.65; C 5.79 -2.18 2.30; Si -1.61 -1.62 -6.23; Si 0.95 2.10 -6.24; C 1.81 3.14 5.60; Ni 1.81 -5.63 -3.10; C 3.26 -1.62 5.61; C -6.03 1.87 2.29; Si 0.21 4.88 -4.62; C -0.62 3.67 5.60; Ni -6.08 2.55 -1.44; C 2.39 -5.89 2.29; C 1.56 -3.47 5.61; C 1.01 -6.33 2.28; C -4.02 -0.03 5.60; Ni -0.80 6.16 -3.04; Si 2.77 -4.38 -4.69; C 0.75 4.12 5.60; Si -5.07 4.63 -1.32; C 2.94 -3.03 5.62; Ni 4.43 -2.88 -4.67; Si 5.30 -0.68 -4.63; Ni -3.39 5.42 -3.04; Ni -3.29 -0.11 -6.27; C -3.37 2.79 5.62; Ni 2.86 -6.49 -0.95; C -1.19 -4.35 5.60; Si 0.91 -3.44 -6.26; Ni 4.31 -5.06 -2.95; Si 3.47 -1.59 -6.30; C 4.64 -1.18 5.63; C -1.67 4.64 5.62; C -5.38 4.69 2.30; C 5.14 -5.01 2.29; C 1.24 -4.88 5.62; Si -1.63 3.94 -6.29; Si 6.00 -3.54 -3.05; Si 6.94 -3.00 -0.87; C -5.07 0.94 5.61; C -3.05 4.20 5.63; Ni 4.34 0.60 -6.29; C -4.75 2.35 5.62; C -0.14 -5.32 5.61; Si -4.17 2.06 -6.30; C -3.68 6.55 2.30; C 6.84 -3.16 2.31; Ni -5.79 2.64 -4.68; Si 0.19 -0.68 -7.92; C -7.08 2.84 2.31; C 3.99 -4.00 5.64; C 3.44 -6.86 2.30; C 5.69 -2.15 5.64; Si -4.95 4.84 -4.66; Si -2.34 1.15 -7.94; C -1.35 6.05 5.62; Ni -0.66 2.66 -7.93; C 2.29 -5.85 5.63; Si -6.87 3.83 -3.07; Ni 1.87 -2.19 -7.95; Ni -0.67 -2.87 -7.93; Si 2.75 1.18 -7.94; Si -2.39 6.69 -4.67; C 5.37 -3.56 5.64; C 3.67 -5.41 5.64; Ni 1.78 -5.65 -6.34; C -4.10 5.17 5.64; Ni 6.94 -2.23 -4.72; C -5.80 3.32 5.63; Ni 1.90 3.36 -7.92; Ni -0.76 6.12 -6.32; Ni -3.33 5.42 -6.34; Ni 4.33 -4.99 -6.34; Si 1.36 0.48 9.07; Ni -0.37 -0.96 9.13; Ni -3.21 3.33 -7.96; Si 0.21 4.85 -7.95; C -2.40 7.02 5.64; C 1.97 -7.26 5.64; Si 6.01 -3.51 -6.34; Si -1.20 2.46 9.07; Si 2.73 -4.36 -7.97; Ni 2.17 -1.64 9.14; Ni 4.42 -2.87 -7.97; Si 5.28 -0.69 -7.96; Ni -0.75 0.58 -9.58; Si -1.19 -3.08 9.06; C 6.42 -4.53 5.64; C 4.72 -6.38 5.64; Ni -2.92 -1.66 9.14; Ni 1.79 -0.10 -9.59; Si -3.74 0.46 9.07; Si 0.93 2.09 -9.61; Si -1.61 -1.62 -9.62; Si -6.74 3.93 -6.33; Ni -3.29 -0.12 -9.59; Ni -5.77 2.66 -7.97; Ni -0.37 4.58 9.15; Si 0.92 -3.46 -9.62; Ni 4.72 -0.97 9.14; Si 3.89 -3.08 9.07; Si 3.46 -1.60 -9.63; Ni -2.93 3.91 9.14; C 3.02 -8.23 5.64; Si 1.35 -5.08 9.06; Si -1.61 3.93 -9.62; Si -4.91 4.83 -7.98; Ni 4.34 0.59 -9.60; Si -2.36 6.72 -7.97; Si -4.16 2.06 -9.63; Ni -0.27 1.14 10.69; Ni 6.97 -2.21 -7.98; Si -1.93 -0.39 10.68; Si 0.61 -2.22 10.68; Ni 2.29 1.80 10.69; Si 3.16 -0.38 10.68; Ni -2.82 1.79 10.69; Si 0.62 3.31 10.68; Ni 1.79 -5.66 -9.59; Si -6.30 2.47 9.08; Ni -0.75 6.12 -9.60; Ni -3.30 5.43 -9.61; Si -3.75 6.02 9.08; Ni 2.27 -3.75 10.68; Ni -0.27 -4.41 10.68; Ni 4.34 -4.98 -9.60; Ni 2.16 -7.20 9.14; Si 6.02 -3.49 -9.64; Ni -5.37 1.14 10.68; Si -1.93 5.17 10.68; Si -4.48 3.32 10.67; Ni 4.71 -6.53 9.15; Si 5.70 -2.23 10.68; Si -6.73 3.94 -9.64; Ni 4.81 -4.41 10.68; Si 3.15 -5.93 10.68; Ni 7.37 -3.76 10.68"}, "run_times": ["r²SCAN+rVV10 stresses of the perfect crystal, for its lattice, in the DFT code (8 atoms): 113 s on 16 vCPUs (AMD EPYC).", "relaxations with the learned potential PET-MAD, which propose the guest's sites, 4 runs (96 to 214 atoms): 102 to 742 s each on 16 vCPUs (AMD EPYC, Intel Xeon).", "r²SCAN+rVV10 relaxation, 16 runs (96 to 215 atoms): 76 to 1,976 s each on 8 vCPUs (AMD EPYC, Intel Xeon).", "r²SCAN+rVV10 single point, with a search for lower electronic states, in the DFT code, 3 runs (96 to 97 atoms): 340 to 1,556 s each on 8 vCPUs (AMD EPYC, Intel Xeon).", "rev-vdW-DF2 stresses of the perfect crystal, for its lattice, in the DFT code (8 atoms): 86 s on 16 vCPUs (AMD EPYC).", "rev-vdW-DF2 single point, with a search for lower electronic states, in the DFT code, 2 runs (96 to 97 atoms): 556 to 985 s each on 8 vCPUs (Intel Xeon).", "RPBE+D4 stresses of the perfect crystal, for its lattice, in the DFT code (8 atoms): 76 s on 16 vCPUs (AMD EPYC).", "RPBE+D4 single point, with a search for lower electronic states, in the DFT code, 2 runs (96 to 97 atoms): 669 to 1,083 s each on 8 vCPUs (Intel Xeon).", "r²SCAN+rVV10 single point, with a search for lower electronic states, in the DFT code, 7 runs (214 to 215 atoms): 752 to 1,915 s each on 16 vCPUs (AMD EPYC, AMD EPYC 9755, Intel Xeon).", "rev-vdW-DF2 single point, with a search for lower electronic states, in the DFT code, 2 runs (214 to 215 atoms): 768 to 1,426 s each on 16 vCPUs (Intel Xeon).", "RPBE+D4 single point, with a search for lower electronic states, in the DFT code, 2 runs (214 to 215 atoms): 373 to 451 s each on 16 vCPUs (AMD EPYC, Intel Xeon).", "r²SCAN+rVV10 relaxation, 7 runs (214 to 215 atoms): 372 to 1,239 s each on 16 vCPUs (AMD EPYC, Intel Xeon).", "r²SCAN+rVV10 single point, with a search for lower electronic states, in the DFT code, 4 runs (214 to 215 atoms): 687 to 3,947 s each on 32 vCPUs (AMD EPYC, Intel Xeon).", "rev-vdW-DF2 single point, with a search for lower electronic states, in the DFT code, 3 runs (214 to 215 atoms): 736 to 1,329 s each on 32 vCPUs (AMD EPYC, Intel Xeon).", "RPBE+D4 single point, with a search for lower electronic states, in the DFT code, 3 runs (214 to 215 atoms): 568 to 1,166 s each on 32 vCPUs (Intel Xeon)."]}